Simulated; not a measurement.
{"property": "XPS core-level shifts at a defect", "host": "4H-SiC", "formula": "SiC", "space_group": "P6_3mc", "defect": "Ge on a site of Si next to an interstitial F", "symbol": "Ge_Si–F_i(-1)", "charge": -1, "series": ["Core-level shifts of Ge in 4H-SiC", "Core-level shifts of F in 4H-SiC", "Core-level shifts of the host's atoms around a guest on a site of Si next to an interstitial F in 4H-SiC"], "method": "Every value is calculated by DFT, and not measured, in the plane-wave PAW program VASP 6.6.1. The cell has 160 sites, on a lattice from r²SCAN in our DFT code, with one mean-value k-point, a cutoff of 410 eV, a finer grid for the density than usual and the PAW files C, F, Ge_d_GW and Si_GW. The start is the lowest state of this charge in an earlier search of many sites, shapes and spins, in r²SCAN and HSE06. Its relaxation is in the meta-GGA r²SCAN, as a closed shell. That state's bonds, charges and core levels are used to choose at most three atoms, within 5.5 Å of the defect. On that structure, r²SCAN, the screened hybrid HSE06 and the GGA PBEsol give each one's binding energy as the difference of two total energies (ΔSCF), without and with a whole core hole. Its electron leaves the cell, the valence electrons relax, and the atoms and the other core electrons are held. The hole has no spin, and there is no spin–orbit coupling. Such an energy holds a constant of the PAW file, so only its shift is given, from a reference in the same supercell. Our own code aligns each cell with the perfect one by its far atoms' core levels, and takes out the potential of a charged defect's images, as Kumagai and Oba's point charges (Phys. Rev. B 89, 195205) in the crystal's calculated static permittivity. Bader charges are from critic2, with the smooth valence density summed in the whole density's basins, so they can differ from all-electron ones. The warm-ups start from neutral atoms' density, which in a charged cell draws a harmless warning from VASP's mixer (BRMIX).", "definitions": "A positive shift is to a higher binding energy. It's that between two peaks of one sample, with one Fermi level, in the limit of few defects. A defect that moves the Fermi level also moves all the peaks together, which isn't counted. A charged defect's own potential is counted, with no screening by free carriers or by a nearby defect of the other sign. The initial-state part is from the Kohn–Sham core level in the ground state, and the screening part is the rest, which is negative where the electrons screen the hole better than at the reference. The final state is the one that an SCF with a closed shell reached, and there are no satellites, widths or intensities. Few atoms lie beside a dilute defect, so a shift doesn't show that its peak could be seen. A small v is a vacancy.", "lab_check": "This method missed its lab check, whose mark was a mean miss of 25%. On 36 shifts of a host's atom with one or two known bonds changed, r²SCAN's mean miss was 0.63 eV, or 56% of the measured shifts' mean size (59% in HSE06 and 52% in PBEsol). Of the 34 that were measured at 0.3 eV or more, it gave 33 the right sign and 1 almost no shift, but it gave the smaller shift of Si–H in silicon the wrong sign. All are lines of O, C, Si, Ge or As, so no metal's line was checked, and none was measured at a lone defect in a bulk crystal. They are of the same bond at a surface, at an interface or in a film, where its strain, screening and charge differ. Our shift was too large in 13 of the 14 where our defect was charged (mostly O–H), and too small in 15 of the 22 where it was neutral. On 6 shifts between two forms of a guest, mostly in heavily doped or implanted samples, r²SCAN's mean miss was 2.55 eV (89%), with every sign right. Most of that miss is from two shifts in SiO₂ between forms of opposite charge, which it made about 2.5 times too large.", "known_error": "In our tests in r²SCAN, a cell about twice as large moved 35 shifts at 16 charged defects by a mean 0.02 eV (1.5% of their mean size) and at most 0.08, and 12 shifts at 6 neutral ones by a mean 0.04 eV (6%) and at most 0.15, at a deep defect in silicon. A cutoff of 600 eV with harder PAW files for the light elements moved 20 shifts by a mean 0.01 eV (0.7%). Like atoms' core levels in the perfect cells differ by up to 0.04 eV, and mostly by under 0.01, so a shift of under 0.1 eV means little. Searching 61 defects again, with three times the random moves, found a lower state at 7 of their 183 stable charges (4%).", "lines": [{"line": "Ge 2p", "atom": "Ge1", "which": "the defect's own Ge", "neighbours_in_r²SCAN": "4 C at 1.96 to 1.98 Å", "Bader_charge_in_r²SCAN_e": 1.49, "against": "the line of Ge_Si(0) in the same crystal", "shift_eV": {"r²SCAN": -0.43, "HSE06": -0.44, "PBEsol": -0.42}, "agreement_between_methods": "The three methods agree on the sign. They span 0.02 eV, or 5% of their mean size.", "parts_in_r²SCAN_eV": {"initial_state": -0.43, "screening": 0.0}, "alignment_and_images_included_in_r²SCAN_eV": -0.29, "reference_sites_in_r²SCAN": [{"neighbours": "4 C at 1.96 Å", "Bader_charge_e": 1.49}]}, {"line": "F 1s", "atom": "F2", "which": "the defect's own F", "neighbours_in_r²SCAN": "3 Si at 1.87 Å and 6 C at 2.27 to 2.30 Å", "Bader_charge_in_r²SCAN_e": -0.98, "against": "the line of F_C(+1) in the same crystal", "shift_eV": {"r²SCAN": -2.76, "HSE06": -2.79, "PBEsol": -2.56}, "agreement_between_methods": "The three methods agree on the sign. They span 0.23 eV, or 9% of their mean size.", "parts_in_r²SCAN_eV": {"initial_state": -2.86, "screening": 0.1}, "alignment_and_images_included_in_r²SCAN_eV": -0.64, "reference_sites_in_r²SCAN": [{"neighbours": "2 Si at 1.79 to 1.80 Å", "Bader_charge_e": -0.99}]}, {"line": "C 1s", "atom": "C8", "which": "the C whose bonds the defect changes most, or one of several such, which is on or near a site of its own, 2.0 Å from the nearest part of the defect", "neighbours_in_r²SCAN": "3 Si at 1.83 to 1.93 Å, 1 Ge at 1.98 Å and 1 F at 2.27 Å", "Bader_charge_in_r²SCAN_e": -2.4, "against": "the line of C on the same kind of site in the perfect crystal", "shift_eV": {"r²SCAN": -0.57, "HSE06": -0.55, "PBEsol": -0.52}, "shift_from_the_mean_line_of_all_its_sites_eV": {"r²SCAN": -0.59, "HSE06": -0.58, "PBEsol": -0.54}, "agreement_between_methods": "The three methods agree on the sign. They span 0.05 eV, or 9% of their mean size.", "parts_in_r²SCAN_eV": {"initial_state": -0.44, "screening": -0.13}, "alignment_and_images_included_in_r²SCAN_eV": -0.3, "reference_sites_in_r²SCAN": [{"is_this_atom's": true, "share": 0.5, "neighbours": "4 Si at 1.88 to 1.90 Å", "Bader_charge_e": -2.77, "shift_from_the_mean_eV": -0.03}, {"share": 0.5, "neighbours": "4 Si at 1.89 Å", "Bader_charge_e": -2.77, "shift_from_the_mean_eV": 0.03}]}], "structure_in_r²SCAN": {"shape": "One Ge lies on a 4-fold site of Si, with 4 C at 1.96 to 1.98 Å. One F lies between the sites, with 3 Si at 1.87 Å and 6 C at 2.27 to 2.30 Å. Those two atoms are 2.59 Å apart. The site of Si that holds Ge is of kind 1 of 2, which has 4 C at 1.88 to 1.89 Å in the perfect crystal.", "largest_force_eV_per_Å": 0.03, "triplet_above_the_closed_shell_at_this_structure_and_k_point_eV": 3.01, "nearest_and_most_shifted_atoms": {"columns": "atom, x, y and z (Å from the defect's middle), Bader charge (e), and initial-state shift (eV; C 1s, F 1s, Ge 2p and Si 2p) from its own site in the perfect crystal, or for one of the defect's own atoms from its reference", "rows": ["Ge1 0.767 0.443 0.943 +1.49 -0.43", "F2 -0.766 -0.442 -0.943 -0.98 -2.86", "Si3 0.744 -1.332 -1.594 +2.79 -0.23", "Si4 -0.782 1.311 -1.594 +2.79 -0.23", "Si5 -2.291 -1.322 -1.585 +2.79 -0.19", "C6 0.768 0.444 2.905 -2.49 -0.18", "C7 2.366 1.366 0.278 -2.47 -0.21", "C8 0.825 -1.439 0.330 -2.40 -0.44", "C9 -0.834 1.435 0.330 -2.40 -0.44", "C10 -2.376 -1.372 0.354 -2.70 -0.54", "C11 0.842 0.488 -2.276 -2.73 -0.77", "C12 -0.778 -2.308 -2.284 -2.74 -0.81", "C13 -2.389 0.482 -2.283 -2.74 -0.81", "Si14 -0.781 -2.243 0.938 +2.75 -0.38", "Si15 -2.334 0.447 0.938 +2.75 -0.37", "Si16 2.309 3.118 0.927 +2.78 -0.31", "Si17 2.338 -2.252 0.958 +2.79 -0.58", "Si18 -0.783 3.152 0.957 +2.79 -0.58", "Si19 2.333 1.347 -1.616 +2.79 -0.52", "Si20 -3.881 -2.240 0.957 +2.79 -0.52"]}, "references": {"F_C(+1)": "One F lies 0.86 Å from a 4-fold site of C, with 2 Si at 1.79 to 1.80 Å. The site of C that holds F is of kind 2 of 2, which has 4 Si at 1.89 Å in the perfect crystal.", "Ge_Si(0)": "One Ge lies on a 4-fold site of Si, with 4 C at 1.96 Å. The site of Si that holds Ge is of kind 2 of 2, which has 4 C at 1.89 to 1.90 Å in the perfect crystal."}, "primitive_cell_Å": ["3.0779 0.0000 0.0000", "-1.5390 2.6655 0.0000", "0.0000 0.0000 10.0772"], "supercell_matrix": [[0, 4, 0], [2, -1, -1], [-5, -2, 0]], "nearest_image_Å": 12.3}, "run_times": ["r²SCAN relaxation in VASP, with core levels and a triplet's single point, 3 runs (160 to 161 atoms): 444 to 691 s each on 16 vCPUs (AMD EPYC).", "r²SCAN relaxation of the perfect cell in VASP, with core levels (160 atoms): 178 s on 16 vCPUs (AMD EPYC).", "r²SCAN single point in VASP, and its Bader charges in critic2, 4 runs (160 to 161 atoms): 349 to 526 s each on 16 vCPUs (AMD EPYC, Intel Xeon).", "r²SCAN single points without a core hole and with each, in VASP, from a semilocal warm-up, 4 runs (160 to 161 atoms): 229 to 649 s each on 16 vCPUs (AMD EPYC, Intel Xeon).", "HSE06 single point without a core hole, in VASP, from a semilocal warm-up, 4 runs (160 to 161 atoms): 427 to 773 s each on 16 vCPUs (AMD EPYC).", "HSE06 single point with a core hole, in VASP, from a semilocal warm-up, 7 runs (160 to 161 atoms): 405 to 823 s each on 16 vCPUs (AMD EPYC, Intel Xeon).", "PBEsol single points without a core hole and with each, in VASP, from a semilocal warm-up, 4 runs (160 to 161 atoms): 99 to 505 s each on 16 vCPUs (AMD EPYC, Intel Xeon).", "PBEsol single point without a core hole, in VASP, from a semilocal warm-up (160 atoms): 79 s on 16 vCPUs (AMD EPYC)."]}